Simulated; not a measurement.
{"formula": "ZrS3", "space_group": "Cmcm", "property": "point defect", "of": {"defect": "Br on S's site", "site": ["S", "4c", 0, 0.7233, 0.25]}, "method": {"name": "HSE06 supercell at one k-point, with the atoms held where r²SCAN+rVV10 left them after a search in PBEsol, and corrected for its size", "program": "VASP 6.6.1, with our DFT code for the band gap and the permittivities, and pydefect 0.10.1 for the correction"}, "notes": ["Charges from +1 to −1 were calculated, in a supercell of 48 atoms whose images lie 10.1 Å apart. There, at one mean-value k-point, away from Γ, VASP relaxed twelve defect structures with PBEsol, and then, with r²SCAN+rVV10, the best at each charge that the defect held. A relaxation stops, often at its first step in the second functional, once it is predicted to gain under 4 meV more in the first or 8 meV in the second, and that gain is counted. One that runs out of steps may have up to 50 meV left. The size correction (after Kumagai and Oba) uses a static permittivity of 5.6 to 15.1 by axis. Of two sites it is on the one that is lowest at a charge of +1, by 0.60 eV in PBEsol. Its other charges were started only there, and on another site its levels may differ.", "Only the nearest neighbours are listed, so longer bonds may be left out.", "The remaining notes are on the crystal's structure and ground state.", "The gap in r²SCAN+rVV10 is typically 20 to 30% too narrow, by our tests."], "caution": "The crystal's structure or ground state is in some doubt; see the notes after the results.", "values": {"host_band_gap_eV": 1.82, "stable_charges": [1, -1], "further_charges_may_be_stable": true, "transition_levels": [{"charges": "+1/-1", "above_valence_band_eV": 1.63, "below_conduction_band_eV": 0.2}]}, "structure": {"cell": {"a": 5.144, "b": 18.237, "c": 3.637}, "sites": [["Zr", "4c", 0, 0.1742, 0.25], ["S", "4c", 0, 0.7233, 0.25], ["S", "8g", 0.2015, 0.9118, 0.25]], "relaxed_in": "r²SCAN+rVV10", "starting_structure": "a calculated one from the Alexandria database"}, "ground_state": {"method": "r²SCAN+rVV10", "program": "our DFT code", "energy_above_hull_meV_per_atom": 7, "magnetic_order": "none"}, "notes_on_the_results": {"notes": ["VASP then ran HSE06 on three of the defect's structures and on the perfect cell, with the atoms held. Those are the states that were stable in r²SCAN or might become so, and the hybrid hasn't tested any other charge. The valence-band top is the perfect cell's highest level, moved by r²SCAN's step from its k-point to the true top, and the gap of 1.8 eV is HSE06's by our DFT code.", "As the Fermi level rises through the gap, the defect's charge goes from +1 to −1. (+1/−1) lies 1.63 eV above the valence-band top and 0.20 eV below the conduction-band bottom. It takes more than one electron at once, but there the charge 0 lies 0.07 eV higher by a hydrogen-like estimate, so near that a negative U isn't shown.", "Counting from the valence-band top, the study from r²SCAN+rVV10's energies, in the same gap, has (+1/−1) at 1.45 eV.", "At a charge of +1, it has 4 Zr at 2.78 to 2.85 Å and 6 S at 3.29 to 3.36 Å, where S had 4 Zr at 2.61 to 2.72 Å and 6 S at 3.30 to 3.43 Å. At a charge of −1, it has 4 Zr at 2.80 to 2.87 Å and 8 S at 3.27 to 3.41 Å, where S had 4 Zr at 2.61 to 2.72 Å and 8 S at 3.30 to 3.43 Å.", "At a charge of −1 the extra electrons spread widely from each of the search's usual starting structures that settled in PBEsol, whose conduction band lies too low. So four distorted starting structures were relaxed again at a k-point where that band lies 0.46 eV higher. The lowest structure that kept those electrons localised was relaxed in r²SCAN+rVV10 at the usual k-point, and kept them there too.", "The remaining notes are on the crystal's structure and ground state.", "The crystal lies 7 meV per atom above another structure of this formula, one from the Materials Project in space group P2_1/m."], "on_the_method": {"known_error": "Twenty donors' levels were 0.13 eV from measured ones on average, but the eight deeper than 0.1 eV were 0.3 off and the worst 1.2."}}, "run_times": {"this_property": ["Our DFT code, r²SCAN single point, 2 runs (8 atoms): 4 s (60 k-points) and 17 s (200 k-points) on 4 vCPUs.", "Our DFT code, r²SCAN single point with band energies, 2 runs (8 atoms, 60 k-points): 6 s (bands at 4 k-points) and 22 s (bands at 83 k-points) on 4 vCPUs.", "Our DFT code, HSE06 single point with band energies (8 atoms, 96 k-points, bands at 1 k-point): 38 s on 16 vCPUs (AMD EPYC).", "Our DFT code, r²SCAN single point with band energies (8 atoms, 140 k-points, bands at 4 k-points): 6 s on 4 vCPUs (AMD EPYC).", "Our DFT code, r²SCAN DFPT Γ-point phonons, permittivity and Born charges with their ground state (8 atoms, 120 k-points, further k-points of its own for the field's response): 26 s on 16 vCPUs (AMD EPYC).", "pydefect, finite-size charge corrections, 14 runs: 2 to 3 s each on 4 vCPUs, summing to 29 s.", "Its runs, timed or not, include those on the perfect crystal, and the semilocal search for the defect's structures."]}}